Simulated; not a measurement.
{"formula": "BaSn3I8", "space_group": "R-3m", "property": "one free layer's structure and bands, and the energy to peel it off the crystal", "method": {"name": "r²SCAN+rVV10, with HSE06 for the gap that is marked so", "program": "dft", "known_error": "In our tests its exfoliation energies lay within the wide scatter of measurements for three crystals and 35% under the one measurement for a fourth, the gaps of 11 monolayers were on average a fifth narrower than tunnelling spectra give on a substrate (which itself narrows them), and the ionisation energies of three dichalcogenides were within 0.15 eV of the usual values on a substrate, so that with the narrow gaps their affinities came out 0.4 to 0.6 eV too large, while wide-gap BN's ionisation energy was 1.5 eV too small. Those tests were all without HSE06."}, "notes": ["The layer's other figures leave out spin–orbit coupling.", "The shortest contact between the crystal's layers is I–I.", "The layer was relaxed with about 14 Å of vacuum between its images, keeping its symmetry, and wasn't tested for distortions or unstable vibrations. Its cell is converged to about 0.3% by its stress, with any steps made between relaxations in fixed cells.", "The space group and the ground state are the bulk crystal's, as are the sizes of the errors in the later notes, though their warnings about the method hold for the layer too.", "The remaining notes are on the crystal's structure and ground state.", "The gap of a halide in r²SCAN+rVV10 is typically 25 to 35% too narrow, by our tests.", "With spin–orbit coupling a gap in r²SCAN+rVV10 is usually too narrow, so it needn't be nearer the real one than the gap without."], "caution": "Some of these results are doubtful; see the notes after them.", "structure": {"free_layer": {"layer_group_in_its_standard_setting": "p-3m1", "cell": {"a": 9.257, "b": 9.257, "gamma": 120.0}, "columns": ["element", "x", "y", "height_Å"], "atoms": [["Ba", 0.0, 0.0, 0.0], ["Sn", 0.0, 0.5, 0.0], ["Sn", 0.5, 0.0, 0.0], ["Sn", 0.5, 0.5, 0.0], ["I", 0.1771, 0.3542, -1.869], ["I", 0.1771, 0.8229, -1.869], ["I", 0.6458, 0.8229, -1.869], ["I", 0.6667, 0.3333, -1.792], ["I", 0.3333, 0.6667, 1.792], ["I", 0.3542, 0.1771, 1.869], ["I", 0.8229, 0.1771, 1.869], ["I", 0.8229, 0.6458, 1.869]], "relaxed_in": "r²SCAN+rVV10"}, "bulk_crystal": {"cell": {"a": 9.286, "c": 21.026}, "sites": [["Ba", "3a", 0, 0, 0], ["Sn", "9e", 0.5, 0, 0], ["I", "6c", 0, 0, 0.2476], ["I", "18h", 0.1563, 0.8437, 0.5789]], "relaxed_in": "r²SCAN+rVV10", "starting_structure": "a calculated one from the Alexandria database"}}, "values": {"exfoliation_energy_meV_per_Å2": 10.5, "exfoliation_energy_meV_per_atom": 65, "exfoliation_energy_from_a_better_stacking_meV_per_Å2": 10.7, "layer_band_gap_eV": 2.49, "layer_gap_is_direct": false, "layer_least_direct_gap_eV": 2.9, "layer_valence_top_at": "K", "layer_conduction_bottom_at": "Γ", "layer_band_gap_hse06_eV": 2.87, "layer_band_gap_with_spin_orbit_eV": 2.31, "layer_ionisation_energy_eV": 6.25, "layer_electron_affinity_eV": 3.76, "layer_magnetic_order": "none", "layer_thickness_between_outermost_nuclei_Å": 3.74, "layer_strain_when_freed_percent": -0.3, "layer_spacing_in_the_crystal_Å": 7.01, "shortest_contact_between_layers_Å": 4.16}, "ground_state": {"method": "r²SCAN+rVV10", "program": "dft", "energy_above_hull_meV_per_atom": 39, "magnetic_order": "none"}, "notes_on_the_results": {"notes": ["By an estimate from runs of rigid layers, the crystal would gain 0.2 meV/Å² by sliding its layers to another stacking.", "Where the edges lie is less sure than the gap, since other valleys may come close.", "In HSE06, by the DFT code, at the same positions and without spin–orbit coupling, the layer's gap is 2.87 eV, indirect by 0.43 eV. The crystal's gap in HSE06 is 2.53 eV.", "In the DFT code's r²SCAN+rVV10, the layer's gap is 2.31 eV with spin–orbit coupling and 2.49 eV without."]}, "run_times": {"this_property": ["r²SCAN+rVV10 single point, 8 runs (12 atoms): from 14 s to 21 s (both of those: 36 k-points) on 4 vCPUs (Intel Xeon), summing to 2.3 min.", "r²SCAN+rVV10 single point (12 atoms, 36 k-points): 12 s on 16 vCPUs (Intel Xeon).", "r²SCAN+rVV10 relaxation in a fixed cell, 3 runs (12 atoms, 9 k-points, cell with vacuum): from 7 s (4 steps) to 9 s (5 steps) on 16 vCPUs, summing to 23 s.", "r²SCAN+rVV10 single point with band energies, 4 runs (12 atoms, 9 k-points, cell with vacuum): from 32 s to 58 s (both of those: bands at 44 k-points) on 16 vCPUs (Intel Xeon), summing to 2.8 min.", "HSE06 single point with band energies (12 atoms, 4 k-points, bands at 4 k-points, cell with vacuum): 40 s on 32 vCPUs (Intel Xeon).", "HSE06 single point with band energies (12 atoms, 3×3×3 k-mesh, bands at 4 k-points): 38 s on 16 vCPUs (Intel Xeon).", "r²SCAN+rVV10+SOC single point with band energies, 2 runs (12 atoms, 9 k-points, cell with vacuum): 40 s (with a search for the band edges over many further k-points) and 50 s (bands at 12 k-points) on 16 vCPUs (Intel Xeon).", "Together these used 2.0 vCPU-hours."]}}